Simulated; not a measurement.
{"what": "The passage of one HF molecule from the gas through monolayer h-BN with a four-atom hole (one N and its three neighbours) whose 6 rim atoms are replaced by O.", "series": ["Gases through monolayer h-BN with a four-atom hole (one N and its three neighbours) whose 6 rim atoms are replaced by O (the gas changes)", "HF through openings in monolayer h-BN (the opening changes)"], "method": "Plane-wave PAW DFT in VASP 6.6.1, with Gaussian smearing of 0.01 eV, and a correction of the energy for the cell's dipole. Structures, and every value that names no other method, are from r²SCAN+rVV10 on Γ alone, at its own lattice constant. Structures, paths and vibrations are on quicker settings (450 eV, coarser grids and softer datasets), and the values under energies are single points at 500 eV. At each minimum and top the next lower total moment was tried too. So was the next higher, if the free guest and the empty sheet have that much, if moments were opposed, or if the gap for turning a spin was under 1.2 eV. Where a low-lying state had two or more unpaired electrons on separate atoms, one start with those opposed was tried as well. The values of HSE06+D3(BJ), rev-vdW-DF2, RPBE+D3(0) are single points at those structures, from r²SCAN+rVV10's lowest spin state and any of another total within 0.4 eV, and not their own minima or saddles. D3 is added by the library dftd3, with no three-body term. The periodic cell is neutral, with one guest, and the sheet free-standing, with no substrate or field. Spin is collinear, with no spin–orbit coupling. Energies are static, with no zero-point or thermal terms, except where they say so.", "search": "The learned potential PET-MAD-S 1.6 proposed the structures. It relaxed the gas from 36 random places and turns within the sheet, each at a fixed height and within 2.7 Å of the defect's middle, and from ten above it. From 1 of the lowest of those in which the gas and the sheet stayed whole, it pulled the gas out to both sides, which gave 1 whole way through. r²SCAN+rVV10 followed the lowest from end to end, by our own optimiser: each image was relaxed across the path, with a spring to its proposed place, and the saddles of any highest humps were then converged with no spring. A saddle's order was tested only in the gas's own vibrations. Minima were relaxed in r²SCAN+rVV10 with every atom free and the cell fixed. No way was tried on which the gas comes out in pieces or changes atoms with the sheet, and reactions weren't searched for, so a lower route or minimum may exist.", "lab_check": "This kind missed four of its five marks against measurements, in r²SCAN+rVV10, one of them only for want of two rates. The barriers out of bilayer silica's cage for Ar, Kr and Xe are 1% under, 11% over and 22% over those that we infer from release temperatures on Ru (Zhong et al., Adv. Funct. Mater. 29, 1806583), so their rise from Ar to Xe is 57% too steep. Ten wells on graphene are 19% deeper in all than values scaled from graphite's, and neon's twice as deep. Three wells' heights are within 4%. Of twelve measured limits on rates through perfect sheets, ten are met, and for two we have no rate. We found no measured barrier for a known vacancy, boundary or hole, so those are unchecked.", "known_errors": "The search can miss a lower path or minimum. Eight random cases were searched again, harder and from another seed: seven gave the same within 2 meV, and one a top 16% higher. In cells 1.8 times as large, three cases on graphene and h-BN had tops and wells within 7%. The other functionals are at the main one's lattice constant, so part of their spread is strain. In graphene and h-BN, RPBE gains about 0.8 eV for each Å by which the sheet's bonds lengthen in all, which can be most of a low barrier, and rev-vdW-DF2 a third of that. On the chalcogenides that turns the relaxations' noise into up to 0.01 eV, or all of helium's well. ", "definitions": "Energies count from the free, relaxed gas and the empty sheet, unless they say otherwise. The path runs from above the sheet to below it. A height is that of the gas's centre of mass over the sheet's middle plane, as that lies about the opening. A well is a minimum in which the gas is whole, and none of its atoms lies within 1.2 times their covalent radii's sum of one of the sheet's. A minimum that fails that test counts as bonded, but for a noble gas's. The energy that is simply called the well's is that of the lowest before the path's first hump, or where the faces are alike, of any deeper one after its last, whose mirror image would come first. One within the opening is any between the first and last humps, and can lie outside the sheet. The contacts are the shortest, and the tightest for the atoms' covalent radii, and needn't be whole shells. An element's widening is the mean move, away from the gas and within the sheet's plane, of its atom that is nearest to the gas and any up to 0.3 Å further. A tilt is the angle of the line from its F to its H from the upward normal.", "empty_sheet": {"cell": "B33O6N29", "lattice_constant_A": 2.498, "faces_are_alike": true, "widest_straight_channel_radius_to_the_nuclei_A": 2.55, "buckling_A": 0.01, "cell_moment_muB": 0, "gap_between_the_cells_levels_at_Γ_eV": {"r²SCAN+rVV10": 5.37, "HSE06+D3(BJ)": 5.85}, "about": "It was relaxed from the lowest form that an earlier search, in our DFT code, had found from starts near the plain cut. One whose atoms have hopped to other sites could be lower.", "largest_move_as_the_opening_relaxed_A": 0.1}, "free_gas": {"bonds_A": ["F–H 0.928"], "moment_muB": 0}, "energies": {"top_over_the_free_gas_eV": {"r²SCAN+rVV10": 0.047, "HSE06+D3(BJ)": 0.192, "rev-vdW-DF2": 0.22, "RPBE+D3(0)": 0.395}, "well_over_the_free_gas_eV": {"r²SCAN+rVV10": -0.47, "HSE06+D3(BJ)": -0.39, "rev-vdW-DF2": -0.41, "RPBE+D3(0)": -0.39}, "top_over_the_well_eV": {"r²SCAN+rVV10": 0.51, "HSE06+D3(BJ)": 0.59, "rev-vdW-DF2": 0.63, "RPBE+D3(0)": 0.79}}, "agreement": {"top_over_the_free_gas": "The 4 functionals span 0.35 eV (740% of r²SCAN+rVV10's value), and agree on the sign.", "well_over_the_free_gas": "The 4 functionals span 0.080 eV (17% of r²SCAN+rVV10's value), and agree on the sign.", "note": "At the top the sheet's bonds are 0.11 Å shorter in all than when it is empty. By a fit across our cases, that alone raises RPBE+D3(0)'s value by about 0.1 eV, as the sheet isn't at its own lattice constant, so the spread here isn't that of the fully relaxed methods."}, "the_gas's_vibrations_per_cm": {"about": "Harmonic, with the sheet held still, and negative where imaginary. Those under about 100 are within the noise.", "free": [4121], "at_the_top": [216, 274, 353, 676, 3843], "along_the_path": -114}, "what_zero_point_energy_would_add_to_the_top_eV": 0.077, "rates": {"about": "Passages a second through one opening, from the gas at 1 bar, by harmonic transition-state theory with no tunnelling: the prefactor times exp(−top/kT). The prefactor has the ideal gas's free energy, and its vibrations and zero-point energy, free and at the top, with the sheet held still and soft or imaginary modes taken as at least 50 cm⁻¹. It counts one saddle, however many alike there are, and assumes that the opening is empty, so it's rough, by a factor of ten or more. A method whose rate would exceed that at which the gas arrives at the channel is left out.", "at_25_C": {"the_gas's_entropy_J_per_mol_K": 174, "log10_of_arrivals_per_s": 8.8, "log10_of_the_prefactor_per_s": 4.4, "log10_of_the_rate_per_s": {"r²SCAN+rVV10": 3.6, "HSE06+D3(BJ)": 1.1, "rev-vdW-DF2": 0.6, "RPBE+D3(0)": -2.3}, "spread_in_decades": 5.9}, "at_400_C": {"the_gas's_entropy_J_per_mol_K": 198, "log10_of_arrivals_per_s": 8.7, "log10_of_the_prefactor_per_s": 5.0, "log10_of_the_rate_per_s": {"r²SCAN+rVV10": 4.6, "HSE06+D3(BJ)": 3.5, "rev-vdW-DF2": 3.3, "RPBE+D3(0)": 2.0}, "spread_in_decades": 2.6}}, "well_before_the_top": {"height_A": 2.03, "from_the_axis_A": 0.88, "tilt_degrees": 160, "own_bonds_A": ["F–H 0.942"], "closest_contacts_A": ["H to O 2.04", "H to O 2.04"], "bader_charge_e": -0.03, "largest_move_of_a_sheet_atom_A": 0.06, "cell_moment_muB": 0, "gap_between_the_cells_levels_at_Γ_eV": {"r²SCAN+rVV10": 5.43, "HSE06+D3(BJ)": 5.91}}, "top_of_the_path": {"height_A": 0.02, "from_the_axis_A": 0.04, "tilt_degrees": 91, "own_bonds_A": ["F–H 0.940"], "closest_contacts_A": ["H to O 1.84", "H to O 1.84"], "bader_charge_e": -0.03, "widening_A": {"O": 0.01}, "largest_move_of_a_sheet_atom_A": 0.03, "cell_moment_muB": 0, "gap_between_the_cells_levels_at_Γ_eV": {"r²SCAN+rVV10": 5.38, "HSE06+D3(BJ)": 5.86}, "energy_of_deforming_the_sheet_alone_eV": 0.04}, "path": {"about": "In r²SCAN+rVV10 on the quicker settings, with the smearing's entropy. Here energies count from the first image, in which the gas is already near the sheet, at about -0.18 eV from the free gas. The images include the saddles that were climbed. The others are only roughly relaxed, on springs, and can lie a few per cent over those. Of two humps that mirror each other only one was climbed.", "images_height_A": [3.53, 3.01, 2.48, 1.99, 1.66, 1.2, 0.64, 0.02, -0.49, -1.06, -1.57, -1.95, -2.48, -3.01, -3.54], "images_eV": [0.0, -0.12, -0.26, -0.31, -0.29, -0.2, 0.03, 0.2, 0.09, -0.15, -0.28, -0.31, -0.25, -0.11, 0.0], "images_tilt_degrees": [168, 170, 166, 159, 148, 135, 117, 91, 71, 49, 39, 22, 16, 11, 11], "saddles": [{"height_A": 0.02, "eV": 0.2}]}, "structures": {"about": "Cartesian positions in Å, from r²SCAN+rVV10, of the guest and then of 24 of the sheet's atoms about its way.", "cell": [[14.99, 0.0, 0.0], [-7.495, 12.982, 0.0], [0.0, 0.0, 14.0]], "empty": ["B -2.44 2.88 0.00", "O -1.20 2.25 0.00", "N -2.49 4.33 0.00", "B 1.27 -3.55 0.00", "O 1.35 -2.17 0.00", "O 2.55 -0.08 0.00", "B 0.00 2.92 0.00", "O 1.20 2.25 0.00", "N 0.00 4.36 0.00", "B 2.53 -1.46 0.00", "N 3.77 -2.18 0.00", "B 3.71 0.67 0.00", "B 2.44 2.88 0.00", "N 3.69 2.13 0.00", "N 2.49 4.33 0.00", "N -4.99 -0.01 0.00", "N -3.77 -2.18 0.00", "B -3.71 0.67 0.00", "O -2.55 -0.08 0.00", "N -3.69 2.13 0.00", "B -1.27 -3.55 0.00", "N 0.00 -4.26 0.00", "B -2.53 -1.46 0.00", "O -1.35 -2.17 0.00"], "well_before_the_top": ["F 0.00 -0.86 2.05", "H 0.00 -1.18 1.17", "B -2.44 2.88 -0.03", "O -1.20 2.25 -0.06", "N -2.49 4.33 -0.01", "B 1.27 -3.55 0.00", "O 1.35 -2.16 -0.01", "O 2.55 -0.09 -0.03", "B 0.00 2.92 -0.03", "O 1.20 2.25 -0.06", "N 0.00 4.36 0.01", "B 2.53 -1.46 -0.01", "N 3.77 -2.18 0.01", "B 3.71 0.67 -0.02", "B 2.44 2.88 -0.03", "N 3.68 2.13 -0.03", "N 2.49 4.33 0.00", "N -4.99 -0.01 0.00", "N -3.77 -2.18 0.02", "B -3.71 0.67 -0.02", "O -2.55 -0.09 -0.02", "N -3.68 2.13 -0.03", "B -1.27 -3.55 0.00", "N 0.00 -4.25 0.00", "B -2.54 -1.46 0.00", "O -1.35 -2.16 0.00"], "top_of_the_path": ["F 0.00 0.00 0.02", "H 0.00 -0.94 0.00", "B -2.44 2.88 0.00", "O -1.21 2.27 0.00", "N -2.49 4.33 0.00", "B 1.28 -3.56 -0.01", "O 1.36 -2.18 -0.01", "O 2.58 -0.09 -0.01", "B 0.00 2.92 0.00", "O 1.21 2.27 0.00", "N 0.00 4.36 0.01", "B 2.55 -1.46 0.00", "N 3.78 -2.18 0.00", "B 3.72 0.68 0.00", "B 2.44 2.88 0.00", "N 3.69 2.13 0.00", "N 2.49 4.33 0.00", "N -5.00 -0.01 0.00", "N -3.78 -2.18 0.00", "B -3.72 0.68 -0.01", "O -2.58 -0.09 -0.01", "N -3.69 2.13 0.00", "B -1.28 -3.56 -0.01", "N 0.00 -4.26 -0.01", "B -2.55 -1.46 -0.01", "O -1.36 -2.18 -0.01"]}, "run_times": ["r²SCAN+rVV10 relaxations of the perfect sheet's unit in VASP, at eight lattice constants (2 atoms): 412 s on 8 vCPUs (AMD EPYC).", "r²SCAN+rVV10 relaxation in VASP, with any trials of other spin states, 5 runs (68 to 70 atoms): 237 to 1,280 s each on 16 vCPUs (AMD EPYC, Intel Xeon).", "r²SCAN+rVV10 relaxation in VASP, with any trials of other spin states (2 atoms): 159 s on 8 vCPUs (Intel Xeon).", "a search for resting places and paths, by the learned potential PET-MAD-S 1.6 (70 atoms): 491 s on 8 vCPUs (AMD EPYC).", "r²SCAN+rVV10 relaxation of one image across its path, in VASP, 15 runs (70 atoms): 179 to 956 s each on 16 vCPUs (AMD EPYC, Intel Xeon).", "r²SCAN+rVV10 search for a saddle in VASP, with the guest's vibrations and any trials of other spin states there (70 atoms): 1,380 s on 16 vCPUs (AMD EPYC).", "single points in VASP, with any trials of other spin states, by r²SCAN+rVV10, rev-vdW-DF2, RPBE+D3(0), 3 runs (68 to 70 atoms): 546 to 610 s each on 16 vCPUs (AMD EPYC).", "single points in VASP, with any trials of other spin states, by r²SCAN+rVV10, HSE06+D3(BJ), 3 runs (68 to 70 atoms): 232 to 384 s each on 32 vCPUs (AMD EPYC).", "single points in VASP, with any trials of other spin states, by r²SCAN+rVV10 (68 atoms): 244 s on 16 vCPUs (Intel Xeon).", "the guest's vibrations by finite differences, in r²SCAN+rVV10, in VASP (2 atoms): 469 s on 8 vCPUs (AMD EPYC).", "single points in VASP, with any trials of other spin states, by r²SCAN+rVV10, rev-vdW-DF2, RPBE+D3(0) (2 atoms): 189 s on 8 vCPUs (AMD EPYC).", "single points in VASP, with any trials of other spin states, by r²SCAN+rVV10, HSE06+D3(BJ) (2 atoms): 150 s on 8 vCPUs (AMD EPYC).", "single points in VASP, with any trials of other spin states, by r²SCAN+rVV10 (2 atoms): 62 s on 8 vCPUs (AMD EPYC)."]}